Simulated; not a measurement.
{"formula": "Cs2NaRhCl6", "space_group": "Fm-3m", "property": "refractive index and optical absorption", "method": {"name": "r²SCAN+rVV10 by independent particles, moved to HSE06's gap, without excitons, local fields, phonons or spin–orbit coupling", "program": "dft", "known_error": "In our tests on 54 crystals with direct gaps over 1.2 eV, it missed the refractive index measured below the gap by 3% on average, while Abbe numbers were about a quarter too high, and absorption near the edge was often only half the measured."}, "notes": ["If this gap lies between the filled and the empty d levels of Rh, excitations within that shell can absorb light far below it.", "The onsets share the error of HSE06's gap. In our tests on 13 compounds of Ru, Rh or Os without moments, to which it gave under 2.3 eV, HSE06's gap was always wider than the measured one, by 0.35 eV on average.", "The remaining notes are on the crystal's structure and ground state.", "In our tests on compounds of Rh, Ir, Pd, Pt or Au with oxygen or a halogen, the gap in r²SCAN+rVV10 was typically 30 to 50% narrower than HSE06's, which may itself be too wide."], "caution": "Some of these results are doubtful; see the notes after them.", "structure": {"cell": {"a": 10.195}, "sites": [["Cs", "8c", 0.25, 0.25, 0.25], ["Na", "4a", 0, 0, 0], ["Rh", "4b", 0.5, 0.5, 0.5], ["Cl", "24e", 0.2687, 0, 0]], "relaxed_in": "r²SCAN+rVV10", "starting_structure": "a calculated one from the Alexandria database"}, "values": {"refractive_index_at_long_wavelengths": 1.84, "electronic_permittivity": 3.37, "refractive_index_at_589_nm": 1.88, "abbe_number": 24, "onset_of_direct_absorption_at_1_per_μm_eV": 3.46, "onset_above_band_gap_eV": 0.43, "onset_of_direct_absorption_at_10_per_μm_eV": 4.56, "direct_absorption_at_589_nm_per_μm": 0, "efficiency_of_an_ideal_solar_cell_0.5_μm_thick_by_direct_absorption_percent": 1.3}, "ground_state": {"method": "r²SCAN+rVV10", "program": "dft", "energy_above_hull_meV_per_atom": 0, "magnetic_order": "none"}, "notes_on_the_results": {"notes": ["Every transition is moved up by 1.34 eV, which makes the least direct gap 3.04 eV, as in HSE06. That is also its band gap.", "The transition across r²SCAN+rVV10's least direct gap, at X, is forbidden or nearly so: its Kane energy 2|p|²/m is under 0.01 eV. The first transition at that point whose mean Kane energy is 1 eV or more lies 2.24 eV higher.", "Direct absorption that is under 1 per μm, but can still matter in a thick piece, begins at the least direct gap of 3.04 eV.", "Up to 10 eV, the mean ε₂, smoothed by 0.1 eV, has peaks of 0.19 at 3.8 eV, 3.8 at 5.0 eV and 5.2 at 6.5 eV.", "Sunlight (AM1.5G) offers 1.7 mA/cm² above the band gap of 3.04 eV, of which a film 500 nm thick on a mirror, with no reflection at its front, absorbs 0.5. With only the radiative loss of a perfect absorber with that gap, a film's efficiency would be 1.3%.", "Spin–orbit coupling, which is left out, narrows the band gap by 0.07 eV, and may move the onsets by as much."]}, "run_times": {"this_property": ["HSE06 single point (10 atoms, 4×4×4 k-mesh): 15 s on 16 vCPUs (Intel Xeon).", "r²SCAN+rVV10 single point with independent-particle optics (10 atoms, 4×4×4 k-mesh, 96 bands, k·p interpolation between the k-points): 26 s on 4 vCPUs (Intel Xeon).", "r²SCAN+rVV10 single point with independent-particle optics (10 atoms, 4×4×4 k-mesh, 1 k-point for the optics, 24 empty bands): 19 s on 4 vCPUs (Intel Xeon).", "Together these used 7.0 vCPU-minutes."]}}